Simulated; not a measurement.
{"material": "amorphous Ti₀.₉Ta₀.₁O₂.₀₅ on InAlAs₂", "family": "amorphous insulators on silicon, germanium and other cubic channels", "design": {"channel": "InAlAs2", "host": "Ti", "guest": "Ta", "share": 0.1, "nitrogen": 0}, "what": "one cell of amorphous Ti₀.₉Ta₀.₁O₂.₀₅", "formula": "Ta4Ti31O72", "method": "Quenched from the melt with the learned potential PET-MAD, which also gave the vibrations, and relaxed with its cell in r²SCAN (our DFT code). The gap with vibrations is from one snapshot, so its difference from the gap at rest is noisy. A gap is at Γ. It passes over one filled level for every 20 anions, and up to as many empty ones that are spread over fewer than ten atoms. The number of empty levels that are passed over is 2 in r²SCAN, 2 in HSE06, and in dielectric-dependent PBE0 2 at rest and 0 in the snapshot. So those four gaps may not all end on the same level. With no empty level passed over in each, and the same filled ones, the gaps would be 3.48, 4.68, 5.25 and 4.86 eV. Our DFT code is version 0.2.0, and VASP is version 6.6.1, in our patched build r10. PET-MAD gives forces in two ways, as the gradient of its energy and by a quicker direct prediction, which needn't agree with it. This cell was quenched with the gradient, and the glasses in the method's own check against measurements with the direct forces. The optical permittivity is from r²SCAN in VASP.", "check_against_measurements": {"summary": "This method failed its check, against internal photoemission from one group on 12 channels and photoemission from seven groups on silicon. Between channels, a change in the insulator's conduction edge over the channel's valence edge was 0.68 eV off (root mean square), where 0.5 was allowed and predicting no change gives 0.70. A change of insulator was 0.69 eV off for electrons, against 0.64, and 0.87 for holes, against 0.92. Without silica, both were about twice as far off as predicting no change. Against internal photoemission, the conduction edges of insulators other than silica lay 0.5 eV too low on silicon, on average, and 0.5 eV too high on germanium. Barriers for holes were 0.7 eV too high on average, and Al₂O₃'s and HfO₂'s on silicon 0.9 to 2.3 eV too high. Nine of the alloy channels weren't compared, SiGe among them. The channel's gap, which the barrier for electrons subtracts, is unchecked, as are the density, the permittivity and the bonds.", "properties": {}}, "caveats": ["By our own rule, a cell is partly crystallised if its cations' strongest Bragg peak is over half a perfect crystal's. Glassy ones have 0.15 to 0.4 of it, and some lie between.", "The hybrid's gaps of these glasses can miss those of real films by about 2 eV either way. Silica's is 9.9 eV against a measured 8.9 (Afanas'ev and Stesmans, 2000)."], "quench_ps": 13.8, "partly_crystallised": false, "density_g_cm3": 3.531, "optical_permittivity_zz": 4.351, "gap_ev": {"r2scan": 3.576, "hse06": 4.779, "dielectric_dependent_pbe0": 5.352, "dielectric_dependent_pbe0_with_vibrations": 4.855}, "cations": {"Ta": {"anions_around": 5.5, "median_bond_angstrom": 1.972}, "Ti": {"anions_around": 5.097, "median_bond_angstrom": 1.895}}, "largest_force_left_ev_angstrom": 0.045, "structure_from_learned_potential": {"lattice_angstrom": [[11.72, 0.0, 0.0], [0.0, 11.72, 0.0], [0.0, 0.0, 11.72]], "sites_fractional": [["Ti", 0.8319, 0.5106, 0.0582], ["Ti", 0.2739, 0.0849, 0.1681], ["Ta", 0.1099, 0.8674, 0.0232], ["O", 0.1205, 0.5858, 0.2851], ["O", 0.7503, 0.8463, 0.0752], ["Ti", 0.1026, 0.2513, 0.3317], ["O", 0.6551, 0.0204, 0.9777], ["Ti", 0.9969, 0.6838, 0.2467], ["O", 0.9886, 0.1905, 0.0086], ["O", 0.9506, 0.4911, 0.9746], ["O", 0.703, 0.2868, 0.7709], ["O", 0.9606, 0.5757, 0.775], ["O", 0.4489, 0.0994, 0.4477], ["O", 0.4274, 0.0936, 0.0711], ["O", 0.5368, 0.2685, 0.9455], ["O", 0.5548, 0.4154, 0.1389], ["O", 0.8923, 0.5909, 0.1854], ["O", 0.2432, 0.9277, 0.686], ["O", 0.9512, 0.9395, 0.985], ["Ti", 0.6188, 0.6121, 0.3582], ["O", 0.4034, 0.6219, 0.6972], ["Ti", 0.6805, 0.8932, 0.6684], ["O", 0.5091, 0.8483, 0.0823], ["O", 0.2583, 0.2157, 0.0641], ["O", 0.1417, 0.5495, 0.0469], ["Ti", 0.8409, 0.7446, 0.4792], ["Ti", 0.5603, 0.3338, 0.8009], ["Ti", 0.6509, 0.5727, 0.8858], ["O", 0.4018, 0.6671, 0.1248], ["Ta", 0.5, 0.9573, 0.3805], ["Ti", 0.7804, 0.1559, 0.7343], ["O", 0.6417, 0.1842, 0.1318], ["O", 0.0626, 0.2239, 0.4769], ["O", 0.455, 0.5682, 0.3308], ["O", 0.637, 0.2346, 0.5232], ["O", 0.6204, 0.6322, 0.1952], ["Ti", 0.9467, 0.2702, 0.1359], ["O", 0.3438, 0.6201, 0.9138], ["O", 0.1889, 0.3886, 0.3641], ["Ti", 0.7797, 0.9361, 0.9452], ["Ti", 0.0685, 0.5843, 0.9003], ["O", 0.9624, 0.7508, 0.3796], ["O", 0.2757, 0.8273, 0.0529], ["O", 0.8439, 0.0796, 0.8589], ["Ti", 0.1711, 0.5253, 0.4293], ["Ti", 0.9974, 0.0745, 0.9101], ["O", 0.2841, 0.7493, 0.3112], ["Ti", 0.6771, 0.3864, 0.5304], ["O", 0.1599, 0.9988, 0.1247], ["O", 0.3946, 0.848, 0.5065], ["Ti", 0.6404, 0.7415, 0.0824], ["O", 0.7251, 0.7223, 0.3835], ["O", 0.0698, 0.3554, 0.1807], ["O", 0.1435, 0.9873, 0.904], ["O", 0.6061, 0.9675, 0.5036], ["Ti", 0.3704, 0.2142, 0.9657], ["Ti", 0.387, 0.7077, 0.429], ["O", 0.6755, 0.476, 0.3999], ["O", 0.4533, 0.0182, 0.6692], ["O", 0.5937, 0.9999, 0.2597], ["O", 0.0428, 0.7939, 0.1498], ["O", 0.6727, 0.0568, 0.6854], ["O", 0.3639, 0.9696, 0.256], ["Ti", 0.0423, 0.2176, 0.6306], ["O", 0.7404, 0.8685, 0.8155], ["Ti", 0.3256, 0.2735, 0.7171], ["Ti", 0.5741, 0.0474, 0.1073], ["O", 0.3231, 0.4477, 0.1665], ["O", 0.3207, 0.1328, 0.8424], ["O", 0.4808, 0.2423, 0.6944], ["O", 0.816, 0.4052, 0.5962], ["O", 0.1784, 0.5275, 0.8108], ["Ti", 0.2065, 0.0488, 0.7651], ["O", 0.5774, 0.4562, 0.6215], ["Ti", 0.1733, 0.4762, 0.171], ["Ta", 0.9412, 0.4988, 0.6388], ["O", 0.0519, 0.1076, 0.7624], ["Ti", 0.452, 0.5323, 0.1829], ["O", 0.0891, 0.7403, 0.9238], ["Ti", 0.5479, 0.6175, 0.6514], ["O", 0.8093, 0.3547, 0.1238], ["O", 0.965, 0.1909, 0.2614], ["O", 0.3097, 0.4113, 0.6611], ["O", 0.7997, 0.8543, 0.5828], ["Ti", 0.4008, 0.8818, 0.6712], ["O", 0.4922, 0.7973, 0.3171], ["O", 0.8889, 0.1711, 0.6324], ["Ti", 0.3322, 0.5109, 0.7928], ["O", 0.5583, 0.6904, 0.9473], ["O", 0.8594, 0.6214, 0.5629], ["O", 0.5383, 0.6553, 0.499], ["O", 0.344, 0.3483, 0.8615], ["O", 0.2158, 0.1593, 0.2909], ["O", 0.0572, 0.5223, 0.5283], ["O", 0.5201, 0.4841, 0.8354], ["Ta", 0.4017, 0.7566, 0.9618], ["O", 0.6815, 0.6183, 0.7465], ["O", 0.0246, 0.3573, 0.6831], ["Ti", 0.6457, 0.3244, 0.0645], ["O", 0.7523, 0.6378, 0.9987], ["O", 0.3957, 0.8454, 0.8334], ["O", 0.2113, 0.1806, 0.6562], ["Ti", 0.5475, 0.1136, 0.5683], ["O", 0.5562, 0.7989, 0.6721], ["O", 0.7075, 0.4345, 0.9535], ["Ti", 0.3701, 0.8135, 0.2063], ["O", 0.2852, 0.6078, 0.4888]]}, "structure_after_r2scan": {"lattice_angstrom": [[11.778, 0.093, -0.188], [0.093, 11.366, 0.149], [-0.188, 0.149, 11.809]], "sites_fractional": [["Ti", 0.8348, 0.5219, 0.0729], ["Ti", 0.2809, 0.0954, 0.1639], ["Ta", 0.1046, 0.874, 0.0308], ["O", 0.1208, 0.5965, 0.2605], ["O", 0.7258, 0.8908, 0.0771], ["Ti", 0.0988, 0.2455, 0.3234], ["O", 0.6351, 0.0303, 0.9358], ["Ti", 0.9978, 0.692, 0.2564], ["O", 0.984, 0.1989, 0.9911], ["O", 0.9516, 0.5087, 0.9918], ["O", 0.6857, 0.2875, 0.7782], ["O", 0.9673, 0.5656, 0.7834], ["O", 0.468, 0.1154, 0.4302], ["O", 0.4383, 0.0876, 0.0586], ["O", 0.5295, 0.2882, 0.942], ["O", 0.5632, 0.4114, 0.1465], ["O", 0.8852, 0.601, 0.2003], ["O", 0.2334, 0.9088, 0.6995], ["O", 0.9431, 0.9438, 0.9778], ["Ti", 0.6226, 0.6186, 0.3701], ["O", 0.3884, 0.6295, 0.6941], ["Ti", 0.6783, 0.8826, 0.668], ["O", 0.5088, 0.8583, 0.084], ["O", 0.2757, 0.2287, 0.057], ["O", 0.16, 0.523, 0.0377], ["Ti", 0.8484, 0.7498, 0.485], ["Ti", 0.5453, 0.3463, 0.7834], ["Ti", 0.6588, 0.5883, 0.889], ["O", 0.4082, 0.6712, 0.1356], ["Ta", 0.5158, 0.9685, 0.3609], ["Ti", 0.7608, 0.1661, 0.7037], ["O", 0.6599, 0.1725, 0.1057], ["O", 0.0577, 0.2225, 0.4688], ["O", 0.4673, 0.5651, 0.3366], ["O", 0.6587, 0.2242, 0.5542], ["O", 0.6302, 0.6446, 0.2056], ["Ti", 0.9478, 0.2666, 0.1257], ["O", 0.3481, 0.6235, 0.9282], ["O", 0.1767, 0.3891, 0.3561], ["Ti", 0.7703, 0.9506, 0.9279], ["Ti", 0.079, 0.5807, 0.9113], ["O", 0.9668, 0.759, 0.3898], ["O", 0.2736, 0.8301, 0.0584], ["O", 0.8329, 0.0862, 0.8383], ["Ti", 0.2001, 0.4629, 0.4899], ["Ti", 0.985, 0.0783, 0.8961], ["O", 0.2809, 0.753, 0.3145], ["Ti", 0.681, 0.3855, 0.5462], ["O", 0.1659, 0.0079, 0.1257], ["O", 0.3677, 0.8217, 0.5261], ["Ti", 0.6472, 0.7497, 0.0884], ["O", 0.7242, 0.7344, 0.3964], ["O", 0.0664, 0.3525, 0.1784], ["O", 0.137, 0.9945, 0.9107], ["O", 0.5984, 0.9556, 0.5048], ["Ti", 0.384, 0.2072, 0.9599], ["Ti", 0.3841, 0.6987, 0.4356], ["O", 0.6827, 0.4771, 0.4157], ["O", 0.4318, 0.0173, 0.6491], ["O", 0.6132, 0.0029, 0.2519], ["O", 0.0326, 0.8102, 0.156], ["O", 0.6604, 0.0446, 0.6881], ["O", 0.3748, 0.9782, 0.2534], ["Ti", 0.0338, 0.201, 0.6206], ["O", 0.7406, 0.8561, 0.8168], ["Ti", 0.3213, 0.2577, 0.6972], ["Ti", 0.5929, 0.0285, 0.0826], ["O", 0.329, 0.444, 0.1883], ["O", 0.3169, 0.1356, 0.8352], ["O", 0.4748, 0.2364, 0.6763], ["O", 0.8137, 0.4015, 0.6208], ["O", 0.1847, 0.5334, 0.8065], ["Ti", 0.1998, 0.0384, 0.7687], ["O", 0.5703, 0.4465, 0.633], ["Ti", 0.1762, 0.4737, 0.183], ["Ta", 0.9496, 0.4942, 0.6478], ["O", 0.0424, 0.0869, 0.7487], ["Ti", 0.4561, 0.5257, 0.1918], ["O", 0.0918, 0.7395, 0.9379], ["Ti", 0.5423, 0.618, 0.665], ["O", 0.8128, 0.3568, 0.1249], ["O", 0.9704, 0.1751, 0.2468], ["O", 0.2783, 0.3755, 0.5998], ["O", 0.8033, 0.8555, 0.5912], ["Ti", 0.3883, 0.8717, 0.6727], ["O", 0.4897, 0.8002, 0.3306], ["O", 0.8804, 0.1607, 0.6178], ["Ti", 0.3363, 0.5315, 0.8071], ["O", 0.5591, 0.6952, 0.9589], ["O", 0.8659, 0.6165, 0.5642], ["O", 0.5392, 0.65, 0.5105], ["O", 0.3586, 0.3583, 0.8185], ["O", 0.2235, 0.165, 0.2858], ["O", 0.068, 0.5159, 0.5445], ["O", 0.5239, 0.508, 0.8281], ["Ta", 0.4042, 0.7692, 0.9731], ["O", 0.6861, 0.624, 0.745], ["O", 0.0236, 0.3382, 0.6857], ["Ti", 0.6482, 0.326, 0.059], ["O", 0.7574, 0.6606, 0.0058], ["O", 0.3983, 0.8545, 0.8417], ["O", 0.2037, 0.1591, 0.6495], ["Ti", 0.5393, 0.1055, 0.5682], ["O", 0.5472, 0.795, 0.6811], ["O", 0.7095, 0.4499, 0.961], ["Ti", 0.3653, 0.8128, 0.213], ["O", 0.2876, 0.5876, 0.4791]]}, "run_times": ["r²SCAN and HSE06 on the channel's crystal in our DFT code (8 atoms): 322 s on 16 vCPUs (Intel Xeon).", "melt and quench of the insulator on the channel with PET-MAD, 10 runs (234 atoms): 878 to 1,435 s each on 16 vCPUs (AMD EPYC, Intel Xeon).", "r²SCAN relaxation of the stack in our DFT code, 10 runs (234 atoms): 280 to 949 s each on 16 vCPUs (Intel Xeon).", "melt, quench and vibrations of the glass with PET-MAD, on its energy's gradient, 6 runs (107 atoms): 3,656 to 4,447 s each on 4 vCPUs (AMD EPYC).", "r²SCAN relaxation of the glass in our DFT code, 6 runs (107 atoms): 217 to 1,549 s each on 16 vCPUs (AMD EPYC, Intel Xeon).", "levels of the glass in our DFT code, once with HSE06 and twice with dielectric-dependent PBE0, 6 runs (107 atoms): 373 to 1,463 s each on 16 vCPUs (AMD EPYC, Intel Xeon)."]}